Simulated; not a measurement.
{"series": "Ions by the loss of X from Zn(thf)X2, in the gas", "what_changes": "the ligand X", "about": "These values are gathered from the members' own records, and the series may have further members that aren't given here. A pair of members is compared in the methods that have both. The methods disagree on it if two put it in opposite orders, each by more than any stated margin, and it's otherwise too close to tell if one is within that margin. Signs are counted likewise. A percentage is null where the mean size is within the margin. Agreement between methods doesn't show that they're right.", "quantities": [{"quantity": "the threshold at 0 K of dissociative attachment, with the electron on what is lost, in eV", "methods_and_checks": ["A threshold is the least energy that an electron has to bring for the parts at rest, with no barrier or resonance calculated, and a negative one means that the step gives out energy. Single points in PySCF, in a triple-zeta basis with diffuse functions (quadruple zeta for CCSD(T)), on ωB97X-D3(BJ) structures, with a shared spin–orbit shift and, unless the value is vertical, zero-point energy. A member may never have been made. Each ion has the lowest form that any start reached. Other isomers weren't searched for, and may lie lower. Thresholds of attachment aren't checked against measurements."], "members": [{"member": "e⁻ + ZnMe2(thf) → ZnMe(thf) + CH3⁻ (X = Me)", "ωB97M-V": 3.19, "PBE0-D3(BJ)": 3.16, "r²SCAN-D4": 3.1, "B2GP-PLYP-D3(BJ)": 3.18}, {"member": "e⁻ + ZnEt2(thf) → ZnEt(thf) + C2H5⁻ (X = Et)", "ωB97M-V": 3.19, "PBE0-D3(BJ)": 3.15, "r²SCAN-D4": 3.09, "B2GP-PLYP-D3(BJ)": 3.2}, {"member": "e⁻ + ZnCl2(thf) → ZnCl(thf) + Cl⁻ (X = Cl)", "ωB97M-V": 1.08, "PBE0-D3(BJ)": 1.07, "r²SCAN-D4": 1.03, "B2GP-PLYP-D3(BJ)": 1.09}], "agreement": {"margin": 0.05, "all methods": {"on_each_member's_sign": {"agree": 3, "disagree": 0}, "on_each_pair's_order": {"agree": 2, "disagree": 0, "too_close_to_tell": 1}}, "PBE0-D3(BJ) against ωB97M-V": {"on_each_member's_sign": {"agree": 3, "disagree": 0}, "on_each_pair's_order": {"agree": 2, "disagree": 0, "too_close_to_tell": 1}, "mean_difference": -0.0267, "mean_absolute_difference_as_percent_of_the_mean_size": 1.1, "mean_absolute_difference_in_changes_between_members_as_percent_of_their_mean_size": 1.4}, "r²SCAN-D4 against ωB97M-V": {"on_each_member's_sign": {"agree": 3, "disagree": 0}, "on_each_pair's_order": {"agree": 2, "disagree": 0, "too_close_to_tell": 1}, "mean_difference": -0.08, "mean_absolute_difference_as_percent_of_the_mean_size": 3.2, "mean_absolute_difference_in_changes_between_members_as_percent_of_their_mean_size": 2.4}, "B2GP-PLYP-D3(BJ) against ωB97M-V": {"on_each_member's_sign": {"agree": 3, "disagree": 0}, "on_each_pair's_order": {"agree": 2, "disagree": 0, "too_close_to_tell": 1}, "mean_difference": 0.00333, "mean_absolute_difference_as_percent_of_the_mean_size": 0.4, "mean_absolute_difference_in_changes_between_members_as_percent_of_their_mean_size": 0.9}}}, {"quantity": "the threshold at 0 K of dissociative ionisation, in eV", "methods_and_checks": ["A threshold is the least energy that an electron has to bring for the parts at rest, with no barrier or resonance calculated, and a negative one means that the step gives out energy. Single points in PySCF, in a triple-zeta basis with diffuse functions (quadruple zeta for CCSD(T)), on ωB97X-D3(BJ) structures, with a shared spin–orbit shift and, unless the value is vertical, zero-point energy. A member may never have been made. Each ion has the lowest form that any start reached. Other isomers weren't searched for, and may lie lower. The check that follows covers only the members that are marked as within it. On 16 measured thresholds of dissociative ionisation (of halomethanes, three hydrides and three carbonyls), ωB97M-V is off by a mean of 0.25 eV (2.1%), which passes the limit of 3% that was set beforehand, as do its trends."], "members": [{"member": "e⁻ + ZnMe2(thf) → ZnMe(thf)⁺ + CH3 + 2 e⁻ (X = Me)", "ωB97M-V": 8.11, "PBE0-D3(BJ)": 8.0, "r²SCAN-D4": 7.93, "B2GP-PLYP-D3(BJ)": 7.94}, {"member": "e⁻ + ZnEt2(thf) → ZnEt(thf)⁺ + C2H5 + 2 e⁻ (X = Et)", "ωB97M-V": 7.78, "PBE0-D3(BJ)": 7.64, "r²SCAN-D4": 7.57, "B2GP-PLYP-D3(BJ)": 7.63}], "agreement": {"margin": 0.05, "all methods": {"on_each_member's_sign": {"agree": 2, "disagree": 0}, "on_each_pair's_order": {"agree": 1, "disagree": 0}}, "PBE0-D3(BJ) against ωB97M-V": {"on_each_member's_sign": {"agree": 2, "disagree": 0}, "on_each_pair's_order": {"agree": 1, "disagree": 0}, "mean_difference": -0.125, "mean_absolute_difference_as_percent_of_the_mean_size": 1.6, "mean_absolute_difference_in_changes_between_members_as_percent_of_their_mean_size": 9.1}, "r²SCAN-D4 against ωB97M-V": {"on_each_member's_sign": {"agree": 2, "disagree": 0}, "on_each_pair's_order": {"agree": 1, "disagree": 0}, "mean_difference": -0.195, "mean_absolute_difference_as_percent_of_the_mean_size": 2.5, "mean_absolute_difference_in_changes_between_members_as_percent_of_their_mean_size": 9.1}, "B2GP-PLYP-D3(BJ) against ωB97M-V": {"on_each_member's_sign": {"agree": 2, "disagree": 0}, "on_each_pair's_order": {"agree": 1, "disagree": 0}, "mean_difference": -0.16, "mean_absolute_difference_as_percent_of_the_mean_size": 2.0, "mean_absolute_difference_in_changes_between_members_as_percent_of_their_mean_size": 6.1}}}, {"quantity": "the threshold at 0 K of dissociative attachment, with the electron on what remains, in eV", "methods_and_checks": ["A threshold is the least energy that an electron has to bring for the parts at rest, with no barrier or resonance calculated, and a negative one means that the step gives out energy. Single points in PySCF, in a triple-zeta basis with diffuse functions (quadruple zeta for CCSD(T)), on ωB97X-D3(BJ) structures, with a shared spin–orbit shift and, unless the value is vertical, zero-point energy. A member may never have been made. Each ion has the lowest form that any start reached. Other isomers weren't searched for, and may lie lower. Thresholds of attachment aren't checked against measurements."], "members": [{"member": "e⁻ + ZnMe2(thf) → ZnMe(thf)⁻ (as loosely held pieces) + CH3 (X = Me)", "note": "ZnMe(thf)⁻ has 1 stretched or broken Zn–O bond (5.50 Å). Without the long bond, its pieces are CH3Zn (Hirshfeld charge -0.88) and C4H8O (Hirshfeld charge -0.12). So this value isn't comparable with an intact ion's.", "ωB97M-V": 2.4, "PBE0-D3(BJ)": 2.29, "r²SCAN-D4": 2.24, "B2GP-PLYP-D3(BJ)": 2.36}, {"member": "e⁻ + ZnEt2(thf) → ZnEt(thf)⁻ (as loosely held pieces) + C2H5 (X = Et)", "note": "ZnEt(thf)⁻ has 1 stretched or broken Zn–O bond (5.55 Å). Without the long bond, its pieces are C2H5Zn (Hirshfeld charge -0.89) and C4H8O (Hirshfeld charge -0.11). So this value isn't comparable with an intact ion's.", "ωB97M-V": 2.12, "PBE0-D3(BJ)": 2.0, "r²SCAN-D4": 1.94, "B2GP-PLYP-D3(BJ)": 2.11}], "agreement": {"margin": 0.05, "all methods": {"on_each_member's_sign": {"agree": 2, "disagree": 0}, "on_each_pair's_order": {"agree": 1, "disagree": 0}}, "PBE0-D3(BJ) against ωB97M-V": {"on_each_member's_sign": {"agree": 2, "disagree": 0}, "on_each_pair's_order": {"agree": 1, "disagree": 0}, "mean_difference": -0.115, "mean_absolute_difference_as_percent_of_the_mean_size": 5.1, "mean_absolute_difference_in_changes_between_members_as_percent_of_their_mean_size": 3.6}, "r²SCAN-D4 against ωB97M-V": {"on_each_member's_sign": {"agree": 2, "disagree": 0}, "on_each_pair's_order": {"agree": 1, "disagree": 0}, "mean_difference": -0.17, "mean_absolute_difference_as_percent_of_the_mean_size": 7.5, "mean_absolute_difference_in_changes_between_members_as_percent_of_their_mean_size": 7.1}, "B2GP-PLYP-D3(BJ) against ωB97M-V": {"on_each_member's_sign": {"agree": 2, "disagree": 0}, "on_each_pair's_order": {"agree": 1, "disagree": 0}, "mean_difference": -0.025, "mean_absolute_difference_as_percent_of_the_mean_size": 1.1, "mean_absolute_difference_in_changes_between_members_as_percent_of_their_mean_size": 10.7}}}]}